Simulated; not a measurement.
{"film": "amorphous In–Ti oxide (In:Ti = 5:1)", "defect": "one added H", "series": "Added H atoms in amorphous In–Ti oxide (In:Ti = 5:1), from site to site", "method": "Plane-wave PAW DFT in our DFT code, at the one k-point (¼, ¼, ¼) and at the film's own fixed lattice. r²SCAN found the structures, with the middle of a smooth cutoff at 330 eV in the searches and then at 540 eV. HSE06, DD-PBE0 and HISS are single points at those structures, at 510 eV. DD-PBE0 has 1/ε∞ = 0.24 of exact exchange, by the film's calculated ε∞, and HISS is a double range-separated hybrid. An even number of electrons was relaxed without spin, and then tested for a lower magnetic state in r²SCAN, but in the hybrids' single points only at saddles with a narrow gap, and where Ti has about a fifth or more of r²SCAN's highest filled level. \"HSE06, relaxed\" is no single point, but has each structure converged again in HSE06. At each charge DFT relaxed starting structures about the site, and for a full shell that stayed there a learned potential proposed more. The lowest form at the site was taken, which needn't be the lowest in the cell. Where hops were searched, it then settled, step by step, into any lower minimum that it reaches with its electrons kept, either over less than 0.2 eV or, if that minimum is no hop away, by a way no higher than its lowest hop. Values are for the settled form unless they say otherwise. No search was made for single electrons on one or two Ti ions, which r²SCAN may not hold. H was searched throughout one sphere, of radius 3.5 Å about an O, so its forms lie at different places. At +1 it's a hydroxyl. At −1 it was searched as H⁻ on metal, and separately as a hydroxyl beside two electrons that metals trap within 4.2 Å of the H, and a level takes the lower of those in each method unless it says otherwise. That second search mostly began by drawing two metals together as the O between them made way, or by making room for a lone pair on any Sn, Sb or Ge. It had no learned potential, hops or settling, so how fast its form arises is unknown, and charge 0 wasn't started from it. A hop moves an O or H by over 1.5 Å to another site, or changes what an H is bonded to. It keeps any trapped electrons at every minimum and saddle on its way, and in r²SCAN has a barrier back of at least 0.15 eV. Its barrier is r²SCAN's highest saddle over the start, with no zero-point energy or correction for images. Where it has several, those within 0.1 eV of that one were tested too, and some lower ones, as where its prefactor is large. Its rate adds the waiting time over any of them that lengthens the wait by a quarter or more in some method. An untested one may still be the slowest. A rate is along that one way, and counts no time in any minimum but the start. A hop's end may fall further. A single hop may be undone, so these aren't the activation energies of diffusion. Climbing-image nudged elastic bands (NEBs) ran towards the likeliest neighbouring minima. A saddle was sought at each hump, and any that converged was relaxed down both sides, until saddles, or NEBs with no hump, joined the two ends, or a few rounds had run. The lowest hops found are given, with each sort of end in turn. Rates are from harmonic transition-state theory with quantum modes and no thermal expansion, times Skodje and Truhlar's tunnelling factor for a parabolic barrier. A prefactor is one saddle's rate divided by exp(−barrier/kT), so it includes the zero-point energy, which the barrier leaves out. Every method's rate has r²SCAN's prefactor, in which any other mode within 15 cm⁻¹ of zero counts as 15. The modes are the whole cell's, at the lower cutoff. Structures and charges are r²SCAN's. A metal counts as bonded to O and to H within 2.65 and 2.45 Å for In and 2.55 and 2.3 Å for Ti. A bond to O is broken or made if it passes that by 0.15 Å on both sides. Coordinates are in Å from the O, the vacant site, the H or the middle of two H.", "film's_making": "The film is modelled by 6 cubic and periodic cells of 155 atoms, with no surface and no hydrogen of their own. They're fully oxidised (In at +3, Ti at +4), so no cation dopes them, and they have no carriers. A learned potential cooled each from a melt, at 30 K/ps from 1,900 to 700 K, at no pressure. Its cations began mixed at random, and cells so small can't show whether they would separate. 1 more of this film's cells was dropped for beginning to crystallise. r²SCAN relaxed the cells to zero pressure, though a cube keeps a shear stress, mostly of 1 to 2 GPa, and aged them: it put a vacancy (neutral, and +2) or a proton at each O, or a hydride beside each metal atom, relaxed, undid that and relaxed again, and kept forms that were over 0.04 eV lower with no O–O or metal–metal bond. A wider search can still find lower ones. A sputtered or ALD film isn't made so, and its structure may differ.", "known_errors": "A random sample of defects was repeated, across some tens of amorphous oxides of In or Sn with various other cations. At the same structures, 55 r²SCAN barriers differed in VASP by 0.04 eV (root mean square; 5% of their mean). Against the RPA at the same structures, 227 barriers differed by 14% of their mean in r²SCAN, 8% in HSE06, 7% in DD-PBE0 and 18% in HISS (root mean squares). On average r²SCAN's were 7% lower, and HISS's 7% higher. The following tests are of the same methods in amorphous In–Ga–Zn oxides, and not in this film. At 34 sites r²SCAN's search was repeated with twice the effort and another seed. Of their 50 lowest barriers, 37 stayed within 0.05 eV. The rest moved by a median of 24%, and three several-fold, mostly as the defect began in another form. At the full cutoff and with opposite finite differences, 12 hops' r²SCAN prefactors moved by 0.08 of a decade (root mean square; 20%), but the harmonic approximation itself wasn't tested. Converged again in cells eight times as large, in r²SCAN at the lower cutoff, 61 barriers moved by 0.10 eV (root mean square; 12% of their mean), and most where the defect rearranges the film widely. Nine more had saddles whose filled level lay over r²SCAN's conduction edge or within 0.3 eV of it, and at least four of those ionised. Even with their electrons kept at the defect, the nine fell by 25% on average (17% in HSE06 at those structures), and two by over 75%. ", "lab_check": "Nothing that this method gives for defects in this film has been checked against measurements. Against six measured amorphous oxides with Sn or Mg, HSE06's gaps were on average 31% too narrow, and HISS's and DD-PBE0's 12 and 15% off (root mean squares). What follows is of the same method in oxides of In, Ga and Zn alone. We found no measurement of single hops in a film, or of H⁻'s, so only H⁺'s long-range diffusion was tested. For H⁺ in crystalline In₂O₃, HSE06's diffusivity at 450 °C was 6 times the measured one, within our bar of 30 times, but its activation energy was 44% (0.21 eV) too high, which misses our bar of 25%. In amorphous InGaZnO₄, HSE06's diffusivity (a geometric mean of eight cells) was off from four measured ones by a factor of 12 (from the logarithms' root mean square), within the bar of 30, being about 12 times too low at 100 °C and 19 times too high at 400. Its activation energy was 54% (0.44 eV) over the slope through those four, which misses the bar of 25%, and the other methods' were 46 to 68% over. The search was widened after the first comparison, in which HSE06 had a factor of 14 and 61%. The four are from one study, by way of a later paper's figure, of films rich in H whose ratio we took to be 1:1:1, and don't lie on one line: deuterium's slope up to 200 °C is 0.89 eV, and H's from 300 °C is 1.29. In crystalline ZnO, where we set no bar as measured slopes disagree, HSE06's diffusivity at 300 °C was about 85 times two measured ones, which traps may lower. Models of films' anneals and transistors' drift that were built on like calculations have missed their tests against measurements.", "cell": {"atoms": "In50 Ti10 O95", "side_Å": 12.64, "film's_density_g/cm³": 6.37}, "site": "cell 1, site 99, an O that was chosen at random, apart from its cell's others", "charges": [{"charge": "+1", "start": {"hydrogen_is": "a hydroxyl", "hydrogen": [{"nearest_O_Å": 0.982, "next_O_Å": 1.77, "between_those_O_Å": 2.67, "nearest_O's_metals": "In at 2.22 Å (5 O), In at 2.28 Å (6 O), In at 2.49 Å (6 O)", "Bader_charge_e": 0.6}]}, "search": "16 relaxations at neighbouring places, 25 NEBs and 37 saddles", "hops": [{"hop": "the proton moves to another O", "saddles_on_the_way": 3, "at_the_highest": "H turns on its O", "H_moves_Å": [3.08], "film's_change": {"furthest_move": "O by 0.48 Å", "bonds_broken": "2 In–O", "bonds_made": "1 In–O and 1 Ti–O"}, "saddle": {"its_unstable_mode_moves_most": "H", "hydrogen": [{"nearest_O_Å": 0.968, "next_O_Å": 2.03, "between_those_O_Å": 2.78, "nearest_O's_metals": "In at 2.15 Å (6 O), In at 2.15 Å (5 O)", "Bader_charge_e": 0.55}], "atoms_within_3.5_Å_of_the_moving_H_xyz": "H 0.00 0.00 0.00; O -0.71 -0.20 0.62; O 0.01 0.64 -1.93; O 1.27 -1.57 -0.97; In 0.01 -2.23 0.63; In -1.84 1.60 0.27; In 1.47 1.80 -0.86; O 0.00 2.73 0.35; O 1.20 -1.51 2.24; O 2.71 1.06 0.54; Ti 1.27 -0.90 -2.71; Ti -1.55 0.43 -2.91; O -2.36 -2.46 0.49; O 0.30 1.46 3.12; O -2.42 1.65 -1.87", "imaginary_wavenumber_cm⁻¹": 370}, "end": {"hydrogen_is": "a hydroxyl", "hydrogen": [{"nearest_O_Å": 0.991, "next_O_Å": 1.76, "between_those_O_Å": 2.65, "nearest_O's_metals": "In at 2.31 Å (6 O), In at 2.34 Å (5 O), In at 2.40 Å (6 O)", "Bader_charge_e": 0.6}]}, "end_over_the_start_eV": {"r²SCAN": 0.18, "HSE06": 0.18, "DD-PBE0": 0.18, "HISS": 0.13, "HSE06, relaxed": 0.24}, "barrier_eV": {"r²SCAN": 0.56, "HSE06": 0.63, "DD-PBE0": 0.63, "HISS": 0.68, "HSE06, relaxed": 0.7}, "barrier's_range_across_methods": {"eV": 0.14, "percent_of_their_mean": 21}, "zero-point_change_eV": -0.05, "other_saddles_that_slow_it": [{"over_r²SCAN's_highest_eV": {"r²SCAN": -0.04, "HSE06": -0.06, "DD-PBE0": -0.05, "HISS": -0.08}, "imaginary_wavenumber_cm⁻¹": 354, "zero-point_change_eV": -0.05, "prefactor_THz": {"100 °C": 78.0, "250 °C": 71.0, "400 °C": 70.0}}], "rates": {"100 °C": {"prefactor_THz": 69.0, "log10_of_the_rate_per_second": {"r²SCAN": 6.1, "HSE06": 5.2, "DD-PBE0": 5.3, "HISS": 4.7, "HSE06, relaxed": 4.3}, "range_in_decades": 1.8, "H's_rate_over_D's": 1.4}, "250 °C": {"prefactor_THz": 60.0, "log10_of_the_rate_per_second": {"r²SCAN": 8.2, "HSE06": 7.6, "DD-PBE0": 7.6, "HISS": 7.2, "HSE06, relaxed": 7.0}, "range_in_decades": 1.3, "H's_rate_over_D's": 1.3}, "400 °C": {"prefactor_THz": 58.0, "log10_of_the_rate_per_second": {"r²SCAN": 9.4, "HSE06": 8.9, "DD-PBE0": 8.9, "HISS": 8.6, "HSE06, relaxed": 8.4}, "range_in_decades": 1.0, "H's_rate_over_D's": 1.3}}, "notes": ["Its rates, and H's over D's (in r²SCAN), count the other saddle given too, while the barrier and the prefactor beside them are those of r²SCAN's highest alone. A height over it is from single points at both saddles, as the search left them, with spin tested only at a narrow gap. Relaxed HSE06 takes HSE06's."]}, {"hop": "the proton moves to another O", "saddles_on_the_way": 1, "H_moves_Å": [1.53], "film's_change": {"furthest_move": "In by 0.70 Å", "move_over_0.5_Å": "1 In and 1 O", "bonds_broken": "3 In–O", "bonds_made": "1 Ti–O"}, "saddle": {"its_unstable_mode_moves_most": "H", "hydrogen": [{"nearest_O_Å": 0.987, "next_O_Å": 1.97, "between_those_O_Å": 2.77, "nearest_O's_metals": "Ti at 1.91 Å (5 O), In at 2.13 Å (6 O)", "Bader_charge_e": 0.62}], "atoms_within_3.5_Å_of_the_moving_H_xyz": "H 0.00 0.00 0.00; O -0.23 -0.96 0.06; O -0.99 1.69 -0.18; O 1.57 0.81 0.97; Ti -0.75 -1.03 1.89; In -0.96 -1.43 -1.89; In 0.90 2.56 0.03; O -1.07 0.60 2.61; O -2.76 -0.27 -1.32; In 3.02 -0.62 0.44; O 0.98 -1.08 2.92; O -0.52 0.44 -3.20; O 2.07 1.78 -1.98; In -2.15 1.81 -1.87; In -1.95 2.28 1.59; O -2.55 -1.56 1.79", "imaginary_wavenumber_cm⁻¹": 405}, "end": {"hydrogen_is": "a hydroxyl", "hydrogen": [{"nearest_O_Å": 1.0, "next_O_Å": 1.65, "between_those_O_Å": 2.65, "nearest_O's_metals": "In at 2.17 Å (6 O), In at 2.21 Å (6 O), In at 2.23 Å (5 O)", "Bader_charge_e": 0.62}]}, "end_over_the_start_eV": {"r²SCAN": 0.23, "HSE06": 0.18, "DD-PBE0": 0.18, "HISS": 0.12, "HSE06, relaxed": 0.2}, "barrier_eV": {"r²SCAN": 0.58, "HSE06": 0.58, "DD-PBE0": 0.58, "HISS": 0.55, "HSE06, relaxed": 0.63}, "barrier's_range_across_methods": {"eV": 0.08, "percent_of_their_mean": 13}, "zero-point_change_eV": -0.05, "rates": {"100 °C": {"prefactor_THz": 32.0, "log10_of_the_rate_per_second": {"r²SCAN": 5.7, "HSE06": 5.7, "DD-PBE0": 5.7, "HISS": 6.1, "HSE06, relaxed": 5.0}, "range_in_decades": 1.0, "H's_rate_over_D's": 1.6}, "250 °C": {"prefactor_THz": 24.0, "log10_of_the_rate_per_second": {"r²SCAN": 7.8, "HSE06": 7.8, "DD-PBE0": 7.8, "HISS": 8.1, "HSE06, relaxed": 7.3}, "range_in_decades": 0.7, "H's_rate_over_D's": 1.5}, "400 °C": {"prefactor_THz": 21.0, "log10_of_the_rate_per_second": {"r²SCAN": 9.0, "HSE06": 9.0, "DD-PBE0": 9.0, "HISS": 9.2, "HSE06, relaxed": 8.6}, "range_in_decades": 0.6, "H's_rate_over_D's": 1.4}}}, {"hop": "the proton moves to another O", "saddles_on_the_way": 1, "H_moves_Å": [2.09], "film's_change": {"furthest_move": "O by 0.47 Å", "bonds_broken": "2 In–O", "bonds_made": "1 In–O and 1 Ti–O"}, "saddle": {"its_unstable_mode_moves_most": "H", "hydrogen": [{"nearest_O_Å": 1.176, "next_O_Å": 1.31, "between_those_O_Å": 2.48, "nearest_O's_metals": "Ti at 1.97 Å (5 O), In at 2.19 Å (6 O), In at 2.28 Å (6 O)", "Bader_charge_e": 0.6}], "atoms_within_3.5_Å_of_the_moving_H_xyz": "H 0.00 0.00 0.00; O -1.01 -0.24 0.56; O 1.13 0.10 -0.66; Ti -0.83 -2.06 -0.20; O 0.83 -2.03 0.98; In 2.12 -0.19 1.28; O -0.37 2.49 -0.04; O -1.31 0.90 -2.04; In -2.21 1.40 -0.26; In 0.58 1.74 -1.94; O -0.10 -2.06 -1.84; O 0.61 0.53 2.71; In -1.22 -0.61 2.80; In 2.22 -1.60 -1.54; In 0.64 2.57 1.89", "imaginary_wavenumber_cm⁻¹": 950}, "end": {"hydrogen_is": "a hydroxyl", "hydrogen": [{"nearest_O_Å": 0.98, "next_O_Å": 1.95, "between_those_O_Å": 2.82, "nearest_O's_metals": "Ti at 2.06 Å (5 O), In at 2.22 Å (6 O), In at 2.24 Å (6 O)", "Bader_charge_e": 0.58}]}, "end_over_the_start_eV": {"r²SCAN": 0.6, "HSE06": 0.65, "DD-PBE0": 0.65, "HISS": 0.68, "HSE06, relaxed": 0.7}, "barrier_eV": {"r²SCAN": 0.75, "HSE06": 0.84, "DD-PBE0": 0.84, "HISS": 0.94, "HSE06, relaxed": 0.9}, "barrier's_range_across_methods": {"eV": 0.19, "percent_of_their_mean": 22}, "zero-point_change_eV": -0.14, "rates": {"100 °C": {"prefactor_THz": 170.0, "log10_of_the_rate_per_second": {"r²SCAN": 4.1, "HSE06": 2.8, "DD-PBE0": 2.9, "HISS": 1.6, "HSE06, relaxed": 2.0}, "range_in_decades": 2.5, "H's_rate_over_D's": 2.7}, "250 °C": {"prefactor_THz": 57.0, "log10_of_the_rate_per_second": {"r²SCAN": 6.5, "HSE06": 5.6, "DD-PBE0": 5.7, "HISS": 4.7, "HSE06, relaxed": 5.1}, "range_in_decades": 1.8, "H's_rate_over_D's": 2.2}, "400 °C": {"prefactor_THz": 33.0, "log10_of_the_rate_per_second": {"r²SCAN": 7.9, "HSE06": 7.2, "DD-PBE0": 7.2, "HISS": 6.5, "HSE06, relaxed": 6.8}, "range_in_decades": 1.4, "H's_rate_over_D's": 2.0}}}]}, {"charge": "−1", "start": {"hydrogen_is": "H on metal", "hydrogen": [{"nearest_O_Å": 2.341, "its_metals": "Ti at 1.89 Å (5 O), Ti at 2.00 Å (5 O)", "Bader_charge_e": -0.55}]}, "search": "42 relaxations at neighbouring places, 17 NEBs and 20 saddles", "ionising": "It can give electrons to the conduction band, as it becomes a hydroxyl. In r²SCAN the lowest such way found has its top 1.05 eV over the start. That is only an upper bound, and has no rate, since the band lies well over its true edge at this k-point.", "hops": [{"hop": "H moves among the metals", "saddles_on_the_way": 1, "H_moves_Å": [2.07], "film's_change": {"furthest_move": "O by 0.60 Å", "move_over_0.5_Å": "1 O"}, "saddle": {"its_unstable_mode_moves_most": "H", "hydrogen": [{"nearest_O_Å": 2.431, "its_metals": "In at 1.88 Å (5 O), In at 2.37 Å (5 O)", "Bader_charge_e": -0.51}], "atoms_within_3.5_Å_of_the_moving_H_xyz": "H 0.00 0.00 0.00; In -1.08 1.07 1.11; In 0.53 -1.99 1.18; O 1.85 -1.52 -0.43; O 0.97 1.02 -2.04; O -0.70 -0.68 2.32; O -1.51 1.70 -1.15; Ti -0.91 0.49 -2.34; In 1.87 1.74 -0.21; O 0.42 2.73 1.00; Ti 1.92 -0.88 -2.17; O -3.07 0.51 0.81; O -2.41 -0.75 -2.08; O -1.83 -2.60 1.06; O 0.23 -1.02 -3.28", "imaginary_wavenumber_cm⁻¹": 220}, "end": {"hydrogen_is": "H on metal", "hydrogen": [{"nearest_O_Å": 2.46, "its_metals": "In at 1.89 Å (4 O), In at 1.91 Å (5 O)", "Bader_charge_e": -0.46}]}, "end_over_the_start_eV": {"r²SCAN": 0.15, "HSE06": 0.27, "DD-PBE0": 0.26, "HISS": 0.41}, "barrier_eV": {"r²SCAN": 0.31, "HSE06": 0.44, "DD-PBE0": 0.43, "HISS": 0.58, "HSE06, relaxed": 0.41}, "barrier's_range_across_methods": {"eV": 0.27, "percent_of_their_mean": 63}, "zero-point_change_eV": -0.09, "rates": {"100 °C": {"prefactor_THz": 320.0, "log10_of_the_rate_per_second": {"r²SCAN": 10.3, "HSE06": 8.6, "DD-PBE0": 8.7, "HISS": 6.6, "HSE06, relaxed": 9.0}, "range_in_decades": 3.7, "H's_rate_over_D's": 1.4}, "250 °C": {"prefactor_THz": 230.0, "log10_of_the_rate_per_second": {"r²SCAN": 11.4, "HSE06": 10.2, "DD-PBE0": 10.2, "HISS": 8.7, "HSE06, relaxed": 10.4}, "range_in_decades": 2.6, "H's_rate_over_D's": 1.3}, "400 °C": {"prefactor_THz": 200.0, "log10_of_the_rate_per_second": {"r²SCAN": 12.0, "HSE06": 11.0, "DD-PBE0": 11.1, "HISS": 9.9, "HSE06, relaxed": 11.2}, "range_in_decades": 2.0, "H's_rate_over_D's": 1.3}}, "notes": ["At the end, relaxing in HSE06 led to another structure, with a move of 1.0 Å, so that has no value."]}, {"hop": "H moves among the metals", "saddles_on_the_way": 2, "at_the_highest": "a rearrangement on the way", "H_moves_Å": [2.5], "film's_change": {"furthest_move": "O by 1.76 Å", "move_over_0.5_Å": "5 O", "bonds_broken": "2 In–O and 1 Ti–O", "bonds_made": "3 In–O"}, "saddle": {"its_unstable_mode_moves_most": "H", "hydrogen": [{"nearest_O_Å": 2.407, "its_metals": "In at 1.85 Å (5 O)", "Bader_charge_e": -0.47}], "atoms_within_3.5_Å_of_the_moving_H_xyz": "H 0.00 0.00 0.00; In 0.84 -0.22 1.63; O -0.79 -1.89 -1.26; In -2.31 -0.85 -0.18; O 0.72 2.32 -0.47; O 2.49 0.45 0.42; Ti 2.04 0.81 -1.34; O -1.69 -0.84 1.78; O -2.09 0.91 -1.53; Ti -0.69 2.18 -1.64; O 0.53 0.84 -2.73; O -0.01 1.42 2.64; O 0.98 -2.32 1.79; In -0.37 -1.06 -3.12", "imaginary_wavenumber_cm⁻¹": 128}, "end": {"hydrogen_is": "H on metal", "hydrogen": [{"nearest_O_Å": 2.348, "its_metals": "Ti at 1.89 Å (5 O), In at 2.09 Å (5 O), In at 2.29 Å (5 O)", "Bader_charge_e": -0.53}]}, "end_over_the_start_eV": {"r²SCAN": 0.23, "HSE06": 0.22, "DD-PBE0": 0.22, "HISS": 0.26}, "barrier_eV": {"r²SCAN": 0.43, "HSE06": 0.39, "DD-PBE0": 0.4, "HISS": 0.41, "HSE06, relaxed": 0.39}, "barrier's_range_across_methods": {"eV": 0.04, "percent_of_their_mean": 11}, "zero-point_change_eV": -0.03, "other_saddles_that_slow_it": [{"over_r²SCAN's_highest_eV": {"r²SCAN": -0.13, "HSE06": -0.1, "DD-PBE0": -0.11, "HISS": -0.12}, "imaginary_wavenumber_cm⁻¹": 102, "zero-point_change_eV": -0.03, "prefactor_THz": {"100 °C": 30.0, "250 °C": 28.0, "400 °C": 28.0}}], "rates": {"100 °C": {"prefactor_THz": 49.0, "log10_of_the_rate_per_second": {"r²SCAN": 7.9, "HSE06": 8.4, "DD-PBE0": 8.3, "HISS": 8.1, "HSE06, relaxed": 8.4}, "range_in_decades": 0.6, "H's_rate_over_D's": 1.2}, "250 °C": {"prefactor_THz": 48.0, "log10_of_the_rate_per_second": {"r²SCAN": 9.5, "HSE06": 9.8, "DD-PBE0": 9.8, "HISS": 9.7, "HSE06, relaxed": 9.9}, "range_in_decades": 0.4, "H's_rate_over_D's": 1.1}, "400 °C": {"prefactor_THz": 47.0, "log10_of_the_rate_per_second": {"r²SCAN": 10.4, "HSE06": 10.6, "DD-PBE0": 10.6, "HISS": 10.5, "HSE06, relaxed": 10.7}, "range_in_decades": 0.3, "H's_rate_over_D's": 1.1}}, "notes": ["At the end, relaxing in HSE06 led to another structure, with a move of 0.6 Å, so that has no value.", "Its rates, and H's over D's (in r²SCAN), count the other saddle given too, while the barrier and the prefactor beside them are those of r²SCAN's highest alone. A height over it is from single points at both saddles, as the search left them, with spin tested only at a narrow gap. Relaxed HSE06 takes HSE06's."]}]}], "note_on_the_runs": "A run of rough relaxations has up to four, with the time of all and the steps of the longest.", "run_times": ["rough r²SCAN relaxations of a search, in our DFT code, 15 runs (156 atoms): 389 to 1,936 s each on 4 vCPUs (AMD EPYC, Intel Xeon).", "rough r²SCAN bands, with their saddles and descents, in our DFT code, 42 runs (156 atoms): 204 to 4,805 s each on 4 vCPUs (AMD EPYC, AMD EPYC 9755, Intel Xeon).", "r²SCAN saddle search and single point, in our DFT code, 6 runs (156 atoms): 230 to 1,073 s each on 8 vCPUs (AMD EPYC, AMD EPYC 9755, Intel Xeon).", "single points in HSE06, DD-PBE0, HISS, with the search for lower states, in our DFT code, 10 runs (156 atoms): 40 to 53 s each on one H100.", "HSE06 saddle search and single point, in our DFT code, 5 runs (156 atoms): 28 to 32 s each on one H100.", "r²SCAN relaxation and single point, in our DFT code, 5 runs (156 atoms): 228 to 687 s each on 8 vCPUs (AMD EPYC, Intel Xeon).", "HSE06 relaxation and single point, in our DFT code, 5 runs (156 atoms): 22 to 29 s each on one H100.", "the whole cell's rough r²SCAN force constants, by finite differences, in our DFT code, 9 runs (156 atoms): 149 to 215 s each on one H100.", "single points in r²SCAN, HSE06, DD-PBE0, HISS, with the search for lower states, in our DFT code, 4 runs (156 atoms): 53 to 66 s each on one H100."]}